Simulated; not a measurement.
{"formula": "ZnZrN2", "space_group": "P3m1", "property": "point defect", "of": {"defect": "Li on Zn's site"}, "method": {"name": "HSE06 supercell at one k-point, with the atoms held where r²SCAN left them after a search in PBEsol, and corrected for its size", "program": "VASP 6.6.1, with our DFT code for the band gap and the permittivities, and pydefect 0.10.1 for the correction", "known_error": "Only two deep acceptors' levels were checked, which were 0.06 and 0.13 eV deeper than measured."}, "notes": ["Charges from +1 to −1 were calculated, in a supercell of 72 atoms whose images lie 9.8 Å apart. There, at one mean-value k-point, away from Γ, VASP relaxed ten defect structures with PBEsol, and then, with r²SCAN, the best at each charge that the defect held. A relaxation stops, often at its first step in the second functional, once it is predicted to gain under 4 meV more in the first or 8 meV in the second, and that gain is counted. One that runs out of steps may have up to 50 meV left. The size correction (after Kumagai and Oba) uses a static permittivity of 14 to 48 by axis.", "Only the nearest neighbours are listed, so longer bonds may be left out.", "The remaining notes are on the crystal's structure and ground state.", "The gap in r²SCAN is typically 20 to 30% too narrow, by our tests."], "caution": "Some of these results are doubtful; see the notes after them.", "structure": {"cell": {"a": 3.279, "c": 5.274}, "sites": [["Zn", "1a", 0, 0, 0], ["Zr", "1b", "1/3", "2/3", 0.4479], ["N", "1a", 0, 0, 0.6332], ["N", "1c", "2/3", "1/3", 0.1898]], "relaxed_in": "r²SCAN", "starting_structure": "a calculated one from the Materials Project"}, "values": {"host_band_gap_eV": 3.21, "stable_charges": [0, -1], "transition_levels": [{"charges": "0/-1", "above_valence_band_eV": 0.0, "below_conduction_band_eV": 3.21, "kind": "shallow acceptor"}]}, "ground_state": {"method": "r²SCAN", "program": "our DFT code", "energy_above_hull_meV_per_atom": 0, "magnetic_order": "none"}, "notes_on_the_results": {"notes": ["VASP then ran HSE06 on two of the defect's structures and on the perfect cell, with the atoms held. Those are the states that were stable in r²SCAN or might become so, and the hybrid hasn't tested any other charge. The valence-band top is the perfect cell's highest level, moved by r²SCAN's step from its k-point to the true top, and the gap of 3.2 eV is HSE06's by our DFT code.", "As the Fermi level rises through the gap, the defect's charge goes from 0 to −1. (0/−1) is shallow: no deeper state of its hole was found, and a hydrogen-like model with a calculated band mass of 0.65 free-electron masses binds it by under 0.01 eV. No positive state was found to be stable in the gap.", "Counting from the valence-band top, the study from r²SCAN's energies, in the same gap, has (0/−1) shallow, under 0.01 eV from the valence-band top by a hydrogen-like model.", "At a charge of −1, it has 4 N at 1.96 to 2.21 Å, where Zn had 4 N at 1.93 to 2.14 Å.", "In HSE06 some of the charge is in a band at a charge of 0, so that state is left out.", "These further numbers aren't settled. A state at a charge of 0 isn't counted, since some of the charge is in a band. If it is counted, then by HSE06's own states, at 0 and −1, (0/−1) lies 0.06 eV inside the valence band. The energy of so spread a hole depends on the cell. At its one k-point, the perfect crystal's highest filled level lies 0.28 eV below the valence-band top, and the hole gains up to 0.15 eV by exchange with itself.", "A shallow level's depth isn't the hybrid's own, since the model takes its mass and permittivity from the study in r²SCAN. HSE06 often makes so wide a gap too narrow, by a few tenths of an eV or, in the widest, by over 2 eV, so levels may lie further from one edge or both than is given, and one just inside the true gap may be missed."]}, "run_times": {"this_property": ["Our DFT code, r²SCAN single point (4 atoms, 240 k-points): 5 s on 4 vCPUs (AMD EPYC).", "Our DFT code, HSE06 single point with band energies, 2 runs (4 atoms, 240 k-points): 15 s (bands at 1 k-point) and 16 s (bands at 2 k-points) on 16 vCPUs (AMD EPYC).", "Our DFT code, r²SCAN single point with band energies (4 atoms, 450 k-points, bands at 4 k-points): 5 s on 4 vCPUs (AMD EPYC).", "Our DFT code, r²SCAN DFPT Γ-point phonons, permittivity and Born charges with their ground state (4 atoms, 240 k-points, further k-points of its own for the field's response): 20 s on 4 vCPUs (AMD EPYC).", "pydefect, finite-size charge corrections, 11 runs: 2 to 4 s each on 4 vCPUs (AMD EPYC), summing to 32 s.", "Its runs, timed or not, include those on the perfect crystal, and the semilocal search for the defect's structures."]}}